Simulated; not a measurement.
{"series": "on hydroxylated hexagonal La₂O₃(0001), with 10.0 OH per nm²: AlEt₃ monomer loses one Et after another, the first as it arrives from the gas", "what_changes": "the number of ligands already lost", "about": "These values are gathered from the members' own records, and the series may have further members that aren't given here. A pair of members is compared in the methods that have both. The methods disagree on it if two put it in opposite orders, each by more than any stated margin, and it's otherwise too close to tell if one is within that margin. Signs are counted likewise. A percentage is null where the mean size is within the margin. Agreement between methods doesn't show that they're right.", "quantities": [{"quantity": "the barrier from the lowest earlier minimum on the surface to the saddle, in eV", "methods_and_checks": ["Plane-wave PAW DFT on slabs in the DFT code, with no zero-point terms. A learned potential proposed the structures, r²SCAN+rVV10 converged them, and any other method is a single point on those. This sort of step missed our check against measurements. Against 4 measured apparent activation energies, of silanes with silica's OH and of water with Al–CH₃, with zero-point terms added, r²SCAN+rVV10 was off by 0.27 eV on average (31% of their mean size), and too low in 2. On the same structures the error was 0.26 eV (30%) in HSE06-D3(BJ), 0.28 eV (33%) in rev-vdW-DF2, 0.48 eV (56%) in RPBE. Of 5 differences over 0.3 eV between those cases, r²SCAN+rVV10 had the right sign in 3, and was off by 0.45 eV (55%) on average. One reference was measured in supercritical CO₂, and one is our slope through two measured rates. No barrier of a metal precursor, or on a nitride, was checked. As a rough test of energies, one molecule's ligand exchanges in r²SCAN+rVV10 released this share of a whole cycle's measured heat, which includes the film's condensation: 72% for Al₂O₃. RPBE has no dispersion term, so can put a state that dispersion binds, as it does a large adsorbed molecule, far too high. The methods' agreement is therefore also counted without it."], "members": [{"member": "0", "r²SCAN+rVV10": 0.55, "HSE06-D3(BJ)": 0.59, "rev-vdW-DF2": 0.59, "RPBE": 0.82, "ωB97M-V": 0.65}, {"member": "1", "note": "Its own record lists a doubt. Its step draws two distant sites together, and its energies may be far lower at a closer pair.", "r²SCAN+rVV10": 1.09, "HSE06-D3(BJ)": 1.1, "rev-vdW-DF2": 1.04, "RPBE": 0.85, "ωB97M-V": 1.28}], "agreement": {"margin": 0.03, "all methods but RPBE": {"on_each_member's_sign": {"agree": 2, "disagree": 0}, "on_each_pair's_order": {"agree": 1, "disagree": 0}}, "all methods": {"on_each_member's_sign": {"agree": 2, "disagree": 0}, "on_each_pair's_order": {"agree": 0, "disagree": 0, "too_close_to_tell": 1}}, "HSE06-D3(BJ) against r²SCAN+rVV10": {"on_each_member's_sign": {"agree": 2, "disagree": 0}, "on_each_pair's_order": {"agree": 1, "disagree": 0}, "mean_difference": 0.025, "mean_absolute_difference_as_percent_of_the_mean_size": 3.0, "mean_absolute_difference_in_changes_between_members_as_percent_of_their_mean_size": 5.6}, "rev-vdW-DF2 against r²SCAN+rVV10": {"on_each_member's_sign": {"agree": 2, "disagree": 0}, "on_each_pair's_order": {"agree": 1, "disagree": 0}, "mean_difference": -0.005, "mean_absolute_difference_as_percent_of_the_mean_size": 5.5, "mean_absolute_difference_in_changes_between_members_as_percent_of_their_mean_size": 16.7}, "ωB97M-V against r²SCAN+rVV10": {"on_each_member's_sign": {"agree": 2, "disagree": 0}, "on_each_pair's_order": {"agree": 1, "disagree": 0}, "mean_difference": 0.145, "mean_absolute_difference_as_percent_of_the_mean_size": 17.7, "mean_absolute_difference_in_changes_between_members_as_percent_of_their_mean_size": 16.7}, "RPBE against r²SCAN+rVV10": {"on_each_member's_sign": {"agree": 2, "disagree": 0}, "on_each_pair's_order": {"agree": 0, "disagree": 0, "too_close_to_tell": 1}, "mean_difference": 0.015, "mean_absolute_difference_as_percent_of_the_mean_size": 31.1, "mean_absolute_difference_in_changes_between_members_as_percent_of_their_mean_size": 94.4}}}, {"quantity": "the largest rise on the whole way from the reactants to the products, any desorption included, in eV", "methods_and_checks": ["Plane-wave PAW DFT on slabs in the DFT code, with no zero-point terms. A learned potential proposed the structures, r²SCAN+rVV10 converged them, and any other method is a single point on those. This sort of step missed our check against measurements. Against 4 measured apparent activation energies, of silanes with silica's OH and of water with Al–CH₃, with zero-point terms added, r²SCAN+rVV10 was off by 0.27 eV on average (31% of their mean size), and too low in 2. On the same structures the error was 0.26 eV (30%) in HSE06-D3(BJ), 0.28 eV (33%) in rev-vdW-DF2, 0.48 eV (56%) in RPBE. Of 5 differences over 0.3 eV between those cases, r²SCAN+rVV10 had the right sign in 3, and was off by 0.45 eV (55%) on average. One reference was measured in supercritical CO₂, and one is our slope through two measured rates. No barrier of a metal precursor, or on a nitride, was checked. As a rough test of energies, one molecule's ligand exchanges in r²SCAN+rVV10 released this share of a whole cycle's measured heat, which includes the film's condensation: 72% for Al₂O₃. RPBE has no dispersion term, so can put a state that dispersion binds, as it does a large adsorbed molecule, far too high. The methods' agreement is therefore also counted without it."], "members": [{"member": "0", "r²SCAN+rVV10": 0.55, "HSE06-D3(BJ)": 0.59, "rev-vdW-DF2": 0.59, "RPBE": 0.82, "ωB97M-V": 0.65}, {"member": "1", "note": "Its own record lists a doubt. Its step draws two distant sites together, and its energies may be far lower at a closer pair.", "r²SCAN+rVV10": 1.09, "HSE06-D3(BJ)": 1.1, "rev-vdW-DF2": 1.04, "RPBE": 0.85, "ωB97M-V": 1.28}], "agreement": {"margin": 0.03, "all methods but RPBE": {"on_each_member's_sign": {"agree": 2, "disagree": 0}, "on_each_pair's_order": {"agree": 1, "disagree": 0}}, "all methods": {"on_each_member's_sign": {"agree": 2, "disagree": 0}, "on_each_pair's_order": {"agree": 0, "disagree": 0, "too_close_to_tell": 1}}, "HSE06-D3(BJ) against r²SCAN+rVV10": {"on_each_member's_sign": {"agree": 2, "disagree": 0}, "on_each_pair's_order": {"agree": 1, "disagree": 0}, "mean_difference": 0.025, "mean_absolute_difference_as_percent_of_the_mean_size": 3.0, "mean_absolute_difference_in_changes_between_members_as_percent_of_their_mean_size": 5.6}, "rev-vdW-DF2 against r²SCAN+rVV10": {"on_each_member's_sign": {"agree": 2, "disagree": 0}, "on_each_pair's_order": {"agree": 1, "disagree": 0}, "mean_difference": -0.005, "mean_absolute_difference_as_percent_of_the_mean_size": 5.5, "mean_absolute_difference_in_changes_between_members_as_percent_of_their_mean_size": 16.7}, "ωB97M-V against r²SCAN+rVV10": {"on_each_member's_sign": {"agree": 2, "disagree": 0}, "on_each_pair's_order": {"agree": 1, "disagree": 0}, "mean_difference": 0.145, "mean_absolute_difference_as_percent_of_the_mean_size": 17.7, "mean_absolute_difference_in_changes_between_members_as_percent_of_their_mean_size": 16.7}, "RPBE against r²SCAN+rVV10": {"on_each_member's_sign": {"agree": 2, "disagree": 0}, "on_each_pair's_order": {"agree": 0, "disagree": 0, "too_close_to_tell": 1}, "mean_difference": 0.015, "mean_absolute_difference_as_percent_of_the_mean_size": 31.1, "mean_absolute_difference_in_changes_between_members_as_percent_of_their_mean_size": 94.4}}}, {"quantity": "the reaction energy, in eV", "methods_and_checks": ["Plane-wave PAW DFT on slabs in the DFT code, with no zero-point terms. A learned potential proposed the structures, r²SCAN+rVV10 converged them, and any other method is a single point on those. This sort of step missed our check against measurements. Against 4 measured apparent activation energies, of silanes with silica's OH and of water with Al–CH₃, with zero-point terms added, r²SCAN+rVV10 was off by 0.27 eV on average (31% of their mean size), and too low in 2. On the same structures the error was 0.26 eV (30%) in HSE06-D3(BJ), 0.28 eV (33%) in rev-vdW-DF2, 0.48 eV (56%) in RPBE. Of 5 differences over 0.3 eV between those cases, r²SCAN+rVV10 had the right sign in 3, and was off by 0.45 eV (55%) on average. One reference was measured in supercritical CO₂, and one is our slope through two measured rates. No barrier of a metal precursor, or on a nitride, was checked. As a rough test of energies, one molecule's ligand exchanges in r²SCAN+rVV10 released this share of a whole cycle's measured heat, which includes the film's condensation: 72% for Al₂O₃. RPBE has no dispersion term, so can put a state that dispersion binds, as it does a large adsorbed molecule, far too high. The methods' agreement is therefore also counted without it."], "members": [{"member": "0", "note": "In RPBE another of its products lies lower.", "r²SCAN+rVV10": -3.55, "HSE06-D3(BJ)": -3.66, "rev-vdW-DF2": -3.24, "RPBE": -2.26, "ωB97M-V": -3.5}, {"member": "1", "note": "Its own record lists a doubt. Its step draws two distant sites together, and its energies may be far lower at a closer pair.", "r²SCAN+rVV10": -0.49, "HSE06-D3(BJ)": -0.5, "rev-vdW-DF2": -0.66, "RPBE": -1.56, "ωB97M-V": -0.36}], "agreement": {"margin": 0.03, "all methods but RPBE": {"on_each_member's_sign": {"agree": 2, "disagree": 0}, "on_each_pair's_order": {"agree": 1, "disagree": 0}}, "all methods": {"on_each_member's_sign": {"agree": 2, "disagree": 0}, "on_each_pair's_order": {"agree": 1, "disagree": 0}}, "HSE06-D3(BJ) against r²SCAN+rVV10": {"on_each_member's_sign": {"agree": 2, "disagree": 0}, "on_each_pair's_order": {"agree": 1, "disagree": 0}, "mean_difference": -0.06, "mean_absolute_difference_as_percent_of_the_mean_size": 3.0, "mean_absolute_difference_in_changes_between_members_as_percent_of_their_mean_size": 3.3}, "rev-vdW-DF2 against r²SCAN+rVV10": {"on_each_member's_sign": {"agree": 2, "disagree": 0}, "on_each_pair's_order": {"agree": 1, "disagree": 0}, "mean_difference": 0.07, "mean_absolute_difference_as_percent_of_the_mean_size": 11.9, "mean_absolute_difference_in_changes_between_members_as_percent_of_their_mean_size": 15.7}, "ωB97M-V against r²SCAN+rVV10": {"on_each_member's_sign": {"agree": 2, "disagree": 0}, "on_each_pair's_order": {"agree": 1, "disagree": 0}, "mean_difference": 0.09, "mean_absolute_difference_as_percent_of_the_mean_size": 4.5, "mean_absolute_difference_in_changes_between_members_as_percent_of_their_mean_size": 2.6}, "RPBE against r²SCAN+rVV10": {"on_each_member's_sign": {"agree": 2, "disagree": 0}, "on_each_pair's_order": {"agree": 1, "disagree": 0}, "mean_difference": 0.11, "mean_absolute_difference_as_percent_of_the_mean_size": 58.4, "mean_absolute_difference_in_changes_between_members_as_percent_of_their_mean_size": 77.1}}}]}